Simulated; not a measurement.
{"formula": "Sr2LaMg2In2", "space_group": "R-3m", "property": "relaxed structure and formation energy", "method": {"name": "r²SCAN", "program": "dft", "known_error": "On alloys and other crystals with few anions or none in our tests, it missed measured formation enthalpies by 0.05 eV per atom and volumes by 1.5% on average. Its competing phases and elements may have used any of our builds. Put on one zero, their energies agreed within 0.13 meV per atom in nine of ten, but about one magnetic run in fifty ended in another state."}, "notes": ["A learned potential took the relaxation's first steps, and DFT finished it. No distortion of lower symmetry was looked for, except any that an order of spins or orbitals brings, so the crystal may be unstable against one.", "The hull is built from a list of measured and predicted phases of these elements, in the same method. Most of those were relaxed by a learned potential and then loosely by DFT, which in a few left the potential's cell as it was.", "The states at the Fermi level are averaged over about 0.1 eV.", "Our list of phases has no other structure of this formula, so none was compared.", "r²SCAN can give a metal moments that are too large, or that the real one lacks, and can choose the wrong order."], "caution": "Some of these results are doubtful; see the notes after them.", "structure": {"cell": {"a": 5.049, "c": 33.555}, "sites": [["Sr", "6c", 0, 0, 0.1178], ["La", "3a", 0, 0, 0], ["Mg", "6c", 0, 0, 0.3831], ["In", "6c", 0, 0, 0.2776]], "relaxed_in": "r²SCAN", "before_relaxation": {"source": "a calculated one from the Alexandria database", "space_group": "R-3m", "cell": {"a": 5.078, "c": 32.978}, "sites": [["Sr", "6c", 0, 0, 0.1189], ["La", "3a", 0, 0, 0], ["Mg", "6c", 0, 0, 0.3837], ["In", "6c", 0, 0, 0.2769]]}}, "values": {"formation_energy_eV_per_atom": -0.387, "energy_above_hull_meV_per_atom": 49, "cohesive_energy_eV_per_atom": 2.64, "band_gap_eV": 0.0, "states_at_fermi_level_per_eV_per_atom": 0.4, "unenhanced_sommerfeld_coefficient_mJ_per_K2_per_mol_of_atoms": 0.94, "density_g_per_cm3": 3.98, "volume_Å3_per_atom": 35.28, "magnetic_order": "ferromagnetic", "kind_of_order_is_decided_in_this_method": false, "net_moment_μB_per_formula_unit": 0.51, "dimensions_of_bonding": 3, "is_polar": false, "nearest_neighbours_Å": {"Mg–In": 2.92, "La–Mg": 3.36, "Sr–In": 3.58}, "neighbours": {"Sr": "3 In at 3.58 Å, 3 Mg at 3.70 Å, 1 La at 3.95 Å and 3 Sr at 4.39 Å", "La": "6 Mg at 3.36 Å, 6 In at 3.46 Å and 2 Sr at 3.95 Å", "Mg": "4 In (3 at 2.92 and 1 at 3.54 Å), 3 La at 3.36 Å and 3 Sr at 3.70 Å", "In": "4 Mg (3 at 2.92 and 1 at 3.54 Å), 3 La at 3.46 Å and 3 Sr at 3.58 Å"}, "lowest_mixture_of_other_formulas": [{"formula": "Sr2MgIn", "space_group": "Cmcm", "share_of_atoms": 0.571, "formation_energy_eV_per_atom": -0.357, "structure_is_by_analogy": true}, {"formula": "LaMgIn", "space_group": "P-62m", "share_of_atoms": 0.429, "formation_energy_eV_per_atom": -0.542, "structure_is_by_analogy": true}], "energy_above_that_mixture_meV_per_atom": 49}, "notes_on_the_results": {"notes": ["The formation energy is relative to fcc Sr (ferromagnetic in r²SCAN, unlike the real metal; the moments lower that metal by about 8 meV per Sr atom), double hcp La, hcp Mg and tetragonal In.", "The magnetic order is undecided, since no order with opposed spins was tried."]}, "run_times": {"relaxation_and_ground_state": ["The learned potential PET-MAD, first guess at the structure, which DFT may not use (7 atoms): 20 s on 4 vCPUs (Intel Xeon).", "r²SCAN single point, 4 runs (7 atoms): from 8 s (196 k-points, light settings) to 16 s (196 k-points, spin-polarised, light settings) on 4 vCPUs (AMD EPYC), summing to 55 s.", "r²SCAN relaxation, 3 runs (7 atoms): from 16 s (200 k-points, spin-polarised, 6 steps) to 24 s (432 k-points, spin-polarised, 5 steps) on 16 vCPUs (AMD EPYC), summing to 58 s.", "r²SCAN single point with band energies (7 atoms, 432 k-points, bands at 104 k-points, spin-polarised): 24 s on 16 vCPUs (AMD EPYC).", "Together these used 27 vCPU-minutes."]}}